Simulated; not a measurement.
{"formula": "Hf2NbCu", "space_group": "P4/mmm", "property": "plasma frequency and Fermi velocity", "method": {"name": "r²SCAN", "program": "The DFT code and BoltzTraP2 26.3.1", "known_error": "In our tests on 28 metals, its plasma frequencies missed the measured ones by 13% in the median and were mostly too high, most of all in the magnets Fe and FeSn, at 1.7 and 2.6 times the measured."}, "notes": ["BoltzTraP2 interpolated the bands from 256 irreducible k-points. The sums over the Fermi surface are at 300 K, without spin–orbit coupling. The plasma frequency is Drude's, unscreened. All electrons are taken to have one mean free path λ, which isn't calculated. Correlations that make electrons heavier are left out."], "structure": {"cell": {"a": 3.327, "c": 6.627}, "sites": [["Hf", "2g", 0, 0, 0.2575], ["Nb", "1c", 0.5, 0.5, 0], ["Cu", "1d", 0.5, 0.5, 0.5]], "relaxed_in": "r²SCAN", "starting_structure": "a calculated one from the Alexandria database"}, "values": {"plasma_frequency_eV": 5.28, "rms_fermi_velocity_1e5_m_per_s": 4.36, "resistivity_times_mean_free_path_1e-16_ohm_m2": 8.1, "lowest_plasma_frequency_eV": 4.31, "highest_plasma_frequency_eV": 5.71, "resistivity_times_mean_free_path_along_best_axis_1e-16_ohm_m2": 6.97, "resistivity_times_mean_free_path_along_worst_axis_1e-16_ohm_m2": 12.0}, "ground_state": {"method": "r²SCAN", "program": "dft", "energy_above_hull_meV_per_atom": 107, "magnetic_order": "none"}, "notes_on_the_results": {"notes": ["The plasma frequency is 5.71 eV in the ab plane and 4.31 along c, with a root mean square of 5.28. On their own k-mesh, these sums have 1.03 states per eV and atom at the Fermi level.", "The resistivity times λ is 6.97 × 10⁻¹⁶ Ω m² in the ab plane and 12.0 along c, with a harmonic mean of 8.10."]}, "run_times": {"this_property": ["r²SCAN single point with band energies, 3 runs (4 atoms, 576 k-points): from 12 s (bands at 105 k-points) to 16 s (bands at 320 k-points) on 4 vCPUs (AMD EPYC), summing to 43 s.", "BoltzTraP2, band interpolation and Boltzmann transport, 2 runs (4 atoms, 5 bands): 4 s (105 irreducible k-points) and 5 s (256 irreducible k-points) on 4 vCPUs (Intel Xeon).", "Together these used 3.5 vCPU-minutes."]}}